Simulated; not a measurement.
{"formula": "BaZrS3", "space_group": "Pnma", "property": "the electronic and static permittivities, Born charges and optical vibrations at Γ", "method": {"name": "the dielectric response, starting from the crystal as relaxed in HSE06+D3", "program": "our DFT code", "run_in": "HSE06+D3", "by_quantity": ["birefringence: HSE06+D3, of the electrons alone, at long wavelengths; in size", "refractive index: HSE06+D3, of the electrons alone, at long wavelengths"], "in_general": "Perturbation theory gives the electronic permittivity and, except in most magnets, the Born charges. Where it can't take the ground state's functional, another stands in. Harmonic vibrations give the ions' part. Against measurements, r²SCAN's electronic permittivity was typically 5% off (HSE06's 2%), at worst 31% high or 66% low, and the top frequency 3%. Across 120 crystals, r²SCAN's static permittivity was typically 4% off below 20, and 21% above. Our DFT code gives the electrons' response and force constants. A repeat uses VASP. Our own scripts take slopes where runs give only forces or Berry phases, impose symmetry and sum rules, find the modes, and apply Gonze and Lee's formulas.", "caveats": ["Our DFT code calculated the response to a field and the vibrations at Γ by perturbation theory in HSE06+D3, for the relaxed crystal. The force constants come from a coarser k-mesh than usual, and are corrected by the change that r²SCAN shows between the two. The field's k-mesh was a little too coarse. So the response is corrected by two thirds of the change that r²SCAN shows from that mesh to a converged one, since HSE06's electronic permittivity changed by about that share in our tests.", "Those differ slightly, which adds to the error of any difference between the runs, and can by itself fail a check."]}, "caution": "Some of these results are doubtful; see the notes after them.", "values": {"electronic_permittivity": 7.72, "static_permittivity": null, "refractive_index": 2.779, "birefringence": 0.026, "lowest_optical_vibration_at_Γ_in_cm⁻¹": 56, "highest_vibration_at_Γ_without_the_longitudinal_shift_in_cm⁻¹": 444, "highest_vibration_at_Γ_with_the_longitudinal_shift_in_cm⁻¹": 444}, "structure": {"cell": {"a": 7.025, "b": 9.88, "c": 6.905}, "sites": [["Ba", "4c", 0.0513, 0.25, 0.4887], ["Zr", "4a", 0, 0, 0], ["S", "4c", 0.4954, 0.25, 0.5659], ["S", "8d", 0.2076, 0.5342, 0.7072]], "relaxed_in": "HSE06+D3", "starting_structure": "a calculated one from the Materials Project"}, "notes_on_the_results": {"notes": ["Our DFT code calculated the response to a field and the vibrations at Γ by perturbation theory in HSE06+D3, for the relaxed crystal. The force constants come from a coarser k-mesh than usual, and are corrected by the change that r²SCAN shows between the two. The field's k-mesh was a little too coarse. So the response is corrected by two thirds of the change that r²SCAN shows from that mesh to a converged one, since HSE06's electronic permittivity changed by about that share in our tests. Uncorrected, its mean is 7.55.", "Electronic permittivity ε∞, with the ions held: 7.74 along a, 7.79 along b and 7.64 along c, with a mean of 7.72. Well below the gap and above the vibrations, the mean gives a refractive index of 2.779, and the birefringence is 0.026.", "Born charges in e, as means over directions: Ba +2.68 (principal values +2.46, +2.69 and +2.89), Zr +7.36, S1 −3.36 (principal values −6.03, −2.17 and −1.87), S2 −3.34 (principal values −5.92, −2.09 and −2.01).", "The static permittivity is too unsure to count as a result. It rests on a soft polar vibration, at about 56 cm⁻¹, which may need a finer k-mesh than this calculation has. As calculated, the static permittivity would be 44.7 along a, 51.8 along b and 48.0 along c, with a mean of 48.2. The polar vibrations' mean frequency, weighted by what each adds and taken over inverse squares, is only roughly 97 cm⁻¹.", "Optical vibrations at Γ, without the longitudinal shift, run from 56 to 444 cm⁻¹, and number 57. The lowest one's kinetic energy is 43% Ba, 41% Zr and 17% S, and the highest one's 100% S. With the field that a long polar wave brings, the polar vibrations reach 420 cm⁻¹ at most, so the highest frequency is still the 444 of one that isn't polar."], "on_the_method": {"caveats": ["The static permittivity is too unsure to count as a result. It rests on a soft polar vibration, at about 56 cm⁻¹, which may need a finer k-mesh than this calculation has."]}}, "run_times": {"this_calculation": ["Our DFT code, HSE06+D3 DFPT Γ-point phonons with their ground state (20 atoms, 8 k-points): 8.8 min on 16 vCPUs (Intel Xeon).", "Our DFT code, r²SCAN DFPT Γ-point phonons with their ground state, 2 runs (20 atoms): 55 s (72 k-points) and 63 s (8 k-points) on 16 vCPUs.", "Our DFT code, HSE06 single point (20 atoms, 24 k-points): 73 s on 16 vCPUs (Intel Xeon).", "Our DFT code, HSE06 DFPT permittivity and Born charges with their ground state (20 atoms, 24 k-points): 14 min on 32 vCPUs (AMD EPYC).", "Our DFT code, r²SCAN DFPT permittivity and Born charges with their ground state (20 atoms, 24 k-points): 2.6 min on 16 vCPUs (Intel Xeon).", "Our DFT code, r²SCAN DFPT permittivity and Born charges with their ground state (20 atoms, 72 k-points, further k-points of its own for the field's response): 3.0 min on 16 vCPUs (Intel Xeon).", "Together these used 12 vCPU-hours."]}}